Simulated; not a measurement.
{"formula": "NaCmPo2", "space_group": "R-3m", "property": "electric field gradients and quadrupole couplings", "method": {"name": "r²SCAN+rVV10", "program": "dft", "known_error": "In our tests on 74 crystals, none a known magnet or with a U, 83 quadrupole couplings lay typically 10% from the measured ones, but small ones can be far off, and in four salts with nearly degenerate d orbitals Fe's Mössbauer splittings were mostly 1.6 to 3 times too large."}, "notes": ["The gradients are for atoms at rest. Vzz is the tensor's principal value of largest size. A coupling is the size of eQVzz/h, for the isotope's tabulated quadrupole moment Q (Stone, IAEA, INDC(NDS)-0833, 2021).", "Spin–orbit coupling is left out, which can move the gradients at and beside Cm and Po. In our tests it moved some heavy elements' by next to nothing, and Bi's in Bi₂Se₃ by over half.", "We haven't compared a gradient at Po with measurement, so the known error doesn't cover it.", "The gradients are those of the magnetic state, whose order, uneven filling of the orbitals or slight distortion can give a site a gradient or an asymmetry that the structure's symmetry forbids. Where it makes a site's atoms differ, the largest is given. An NQR line leaves out the hyperfine field of that order, which would split it.", "The remaining notes are on the crystal's structure and ground state.", "Nearly all the compounds of Cm and Po from which the hull is built are copies of like elements' compounds, so a missing competing phase is likelier than usual.", "The ground state's two gaps alone don't show whether spin–orbit coupling has inverted the bands.", "Without spin–orbit coupling, the gap in r²SCAN+rVV10 of a compound of Pb, Bi or Po can be far wider than the real one, as it is in PbTe and Bi₂Te₃.", "With spin–orbit coupling a gap in r²SCAN+rVV10 is usually too narrow, unless the bands are inverted, so it needn't be nearer the real one than the gap without.", "r²SCAN+rVV10 can choose the wrong magnetic order, or give one to a crystal that really has none."], "values": {"sites": {"Na": {"Vzz_1e21_V_per_m2": -0.039, "asymmetry": 0.0, "Vzz_axis": "along c", "isotope": "23Na", "quadrupole_coupling_size_MHz": 0.098, "highest_NQR_line_MHz": 0.049}, "Cm": {"Vzz_1e21_V_per_m2": null}, "Po": {"Vzz_1e21_V_per_m2": 0.29, "asymmetry": 0.51}}}, "structure": {"cell": {"a": 4.569, "c": 22.848}, "sites": [["Na", "3a", 0, 0, 0], ["Cm", "3b", 0, 0, 0.5], ["Po", "6c", 0, 0, 0.2474]], "relaxed_in": "r²SCAN+rVV10", "starting_structure": "a guess, made by putting other elements into another crystal's structure, with its cell estimated from like compounds, by learned potentials and a fit to DFT's volumes"}, "ground_state": {"method": "r²SCAN+rVV10", "program": "dft", "energy_above_hull_meV_per_atom": 0, "magnetic_order": "antiferromagnetic"}, "notes_on_the_results": {"notes": ["In 10²¹ V/m², Vzz comes out as +0.22 (asymmetry 0.66) at Cm. That isn't given as a value, since the f shell may be partly filled, and this calculation can't be relied on for which of its orbitals are filled."]}, "run_times": {"this_property": ["r²SCAN+rVV10 single point with electric field gradients (8 atoms, 128 k-points, spin-polarised): 17 s on 16 vCPUs (Intel Xeon)."]}}